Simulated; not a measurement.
{"formula": "BaUZrO6", "space_group": "P-31c", "property": "spin–orbit splittings at the band edges", "method": {"name": "r²SCAN with spin–orbit coupling", "program": "dft", "known_error": "In our tests on 11 semiconductors with no atom heavier than tellurium, r²SCAN's split-off energies were typically 5% under the measured ones (in Carrier and Wei, arXiv:cond-mat/0403409), while its gaps are usually too narrow, and its spin splittings have had only one test against measurement (Sakano et al., arXiv:1205.3005)."}, "notes": ["The bands, and so the gap, were made self-consistent with spin–orbit coupling, with no atom moved.", "The crystal has an inversion, which with time reversal keeps every level twofold, so no band's spins are split.", "The remaining notes are on the crystal's structure and ground state.", "Where empty 5f levels set the gap, that in r²SCAN can be far narrower than a hybrid functional's, and we haven't tested it against measurement.", "With spin–orbit coupling a gap in r²SCAN is usually too narrow, so it needn't be nearer the real one than the gap without."], "structure": {"cell": {"a": 5.7, "c": 11.068}, "sites": [["Ba", "2b", 0, 0, 0], ["U", "2c", "1/3", "2/3", 0.25], ["Zr", "2d", "2/3", "1/3", 0.25], ["O", "12i", 0.0027, 0.3832, 0.15]], "relaxed_in": "r²SCAN", "starting_structure": "a calculated one from the Alexandria database"}, "values": {"r²SCAN_gap_without_the_coupling_eV": 2.5, "r²SCAN_gap_with_the_coupling_eV": 2.18, "valence_top_at": "K", "conduction_bottom_at": "Γ", "valence_spin_splitting_meV": 0, "valence_spin_splitting_coefficient_α_eV_Å": 0, "conduction_spin_splitting_meV": 0, "conduction_spin_splitting_coefficient_α_eV_Å": 0}, "ground_state": {"method": "r²SCAN", "program": "dft", "energy_above_hull_meV_per_atom": 74, "magnetic_order": "none"}, "notes_on_the_results": {"notes": ["Without the coupling, neither edge is a threefold level that lies clear of the other bands, so no split-off energy is given."]}, "run_times": {"this_property": ["r²SCAN+SOC single point with band energies (18 atoms, 32 k-points, with a search for the band edges over many further k-points): 11 s on 16 vCPUs (AMD EPYC)."]}}